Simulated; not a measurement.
{"formula": "Rb3MnSc2Se6", "space_group": "C2/m", "property": "relaxed structure and formation energy", "method": {"name": "r²SCAN+rVV10", "program": "dft"}, "notes": ["A learned potential took the relaxation's first steps, and DFT finished it. No distortion of lower symmetry was looked for, except any that an order of spins or orbitals brings, so the crystal may be unstable against one.", "The hull is built from a list of measured and predicted phases of these elements, in the same method. Most of those were relaxed by a learned potential and then loosely by DFT, which in a few left the potential's cell as it was.", "In our tests the cohesive energies of 22 transition metals missed by 0.4 eV per atom on average, and a compound carries its elements' errors in proportion.", "A label such as Rb1 counts that element's sites, in the structure's order.", "Our list of phases has no other structure of this formula, so none was compared.", "Its gap is called direct or indirect in the zone of the magnetic cell, which is twice as large as the crystal's primitive cell and folds its bands.", "Without a U, the gap in r²SCAN+rVV10 of a compound with moments on an open d shell can be several times too narrow.", "r²SCAN+rVV10 can choose the wrong magnetic order, or give one to a crystal that really has none."], "caution": "Some of these results are doubtful; see the notes after them.", "values": {"formation_energy_eV_per_atom": -1.56, "energy_above_hull_meV_per_atom": 53, "cohesive_energy_eV_per_atom": 4.11, "band_gap_eV": 0.43, "gap_is_direct": false, "least_direct_gap_eV": 0.44, "density_g_per_cm3": 4.55, "volume_Å3_per_atom": 26.61, "magnetic_order": "antiferromagnetic", "kind_of_order_is_decided_in_this_method": false, "net_moment_μB_per_formula_unit": 0.0, "dimensions_of_bonding": 3, "is_polar": false, "nearest_neighbours_Å": {"Mn–Se": 2.57, "Sc–Se": 2.68, "Rb–Se": 3.32}, "neighbours": {"Rb1": "6 Se (2 at 3.32 and 4 at 3.35 Å)", "Rb2": "6 Se (2 at 3.33 and 4 at 3.40 Å)", "Mn": "6 Se (4 at 2.57 and 2 at 2.84 Å) [MnSe₆ octahedron, uneven bonds, angles 87 to 93°]", "Sc": "6 Se (2 at 2.68, 2 at 2.73 and 2 at 2.79 Å) [ScSe₆ octahedron, angles 81 to 95°]", "Se1": "2 Sc at 2.68 Å, 1 Mn at 2.84 Å and 3 Rb (1 at 3.32 and 2 at 3.33 Å)", "Se2": "1 Mn at 2.57 Å, 2 Sc at 2.73 and 2.79 Å and 3 Rb (1 at 3.35 and 2 at 3.40 Å)"}, "shortest_distances_of_other_pairs_Å": {"Sc–Sc": 3.8, "Rb–Rb": 3.83, "Mn–Sc": 3.94}, "lowest_mixture_of_other_formulas": [{"formula": "RbScSe2", "space_group": "R-3m", "share_of_atoms": 0.667, "formation_energy_eV_per_atom": -1.867, "structure_is_by_analogy": true}, {"formula": "Rb2Mn3Se4", "space_group": "Ibam", "share_of_atoms": 0.25, "formation_energy_eV_per_atom": -1.199, "structure_is_from": "the Materials Project"}, {"formula": "Rb2Se5", "space_group": "P2_12_12_1", "share_of_atoms": 0.049, "formation_energy_eV_per_atom": -0.71, "structure_is_from": "the Materials Project"}, {"formula": "Rb2Se3", "space_group": "Cmc2_1", "share_of_atoms": 0.035, "formation_energy_eV_per_atom": -0.967, "structure_is_from": "the Materials Project"}], "energy_above_that_mixture_meV_per_atom": 53}, "structure": {"cell": {"a": 6.993, "b": 11.689, "c": 8.184, "beta": 107.3}, "sites": [["Rb", "2a", 0, 0, 0], ["Rb", "4g", 0, 0.3277, 0], ["Mn", "2d", 0, 0.5, 0.5], ["Sc", "4h", 0, 0.1626, 0.5], ["Se", "4i", 0.2264, 0, 0.6965], ["Se", "8j", 0.2168, 0.3403, 0.6793]], "relaxed_in": "r²SCAN+rVV10", "before_relaxation": {"source": "a calculated one from the Alexandria database", "space_group": "C2/m", "cell": {"a": 7.107, "b": 11.804, "c": 8.27, "beta": 107.49}, "sites": [["Rb", "2a", 0, 0, 0], ["Rb", "4g", 0, 0.3286, 0], ["Mn", "2d", 0, 0.5, 0.5], ["Sc", "4h", 0, 0.1622, 0.5], ["Se", "4i", 0.2237, 0, 0.6958], ["Se", "8j", 0.2145, 0.3412, 0.6762]]}}, "notes_on_the_results": {"notes": ["Through its 6 Se, Mn shares edges with 6 Sc. Through its 6 Se, Sc shares edges with 3 Mn and 3 Sc. That count leaves out Rb.", "The formation energy is relative to bcc Rb, antiferromagnetic δ-Mn (lower in r²SCAN+rVV10 than its usual form), hcp Sc (ferromagnetic in r²SCAN+rVV10, unlike the real metal; the moments lower that metal by about 40 meV per Sc atom) and trigonal Se.", "The magnetic order is undecided, since the lowest states are too close to rank with confidence.", "The gap depends on the order: in r²SCAN+rVV10 and on the same k-points, another state, with a net moment of 4.0 μB per formula unit, has a gap that is 0.08 eV narrower."], "on_the_method": {"known_error": "On compounds with a large volume per atom in our tests, it missed measured formation enthalpies by 0.06 eV per atom and volumes by 1.7% on average. Its competing phases and elements may have used any of our builds. Put on one zero, their energies agreed within 0.13 meV per atom in nine of ten, but about one magnetic run in fifty ended in another state."}}, "run_times": {"relaxation_and_ground_state": ["The learned potential PET-OMat, first guess at the structure, which DFT may not use (12 atoms): 6 s on 4 vCPUs (AMD EPYC).", "r²SCAN+rVV10 single point, 4 runs (12 atoms, spin-polarised): from 18 s (30 k-points) to 47 s (42 k-points, light settings) on 4 vCPUs (Intel Xeon), summing to 2.4 min.", "r²SCAN+rVV10 single point, 12 runs (spin-polarised): from 9 s (12 atoms, 48 k-points, light settings) to 53 s (24 atoms, 24 k-points, light settings) on 16 vCPUs (Intel Xeon), summing to 4.2 min.", "r²SCAN+rVV10 relaxation (12 atoms, 63 k-points, spin-polarised, 5 steps): 13 s on 16 vCPUs (Intel Xeon).", "r²SCAN+rVV10 single point with band energies, 3 runs (24 atoms, 64 k-points, spin-polarised): from 37 s (bands at 19 k-points) to 1.9 min (bands at 79 k-points) on 16 vCPUs (Intel Xeon), summing to 3.2 min.", "Together these used 2.2 vCPU-hours."]}}